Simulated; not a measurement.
{"formula": "CaSeO4", "space_group": "P6_422", "property": "Bader charges", "method": {"name": "r²SCAN, with Bader's analysis of the density", "program": "our DFT code", "known_error": "In our tests on over 100 crystals, our DFT code's and VASP's mean charges of an element differed by 0.01 e in the median, and by about 0.3 e at most, in perchlorates, where our DFT code's match a calculation with all the electrons."}, "notes": ["A Bader charge is not an oxidation state: in a salt it's usually smaller, and in an alloy it also counts how the atoms share the space.", "Our own script averages the atoms' charges, and gives any maximum of the density on a bond between two like atoms of a non-metal or metalloid to those atoms.", "The remaining notes are on the crystal's structure and ground state.", "The gap in r²SCAN is typically 20 to 30% too narrow, by our tests."], "caution": "The crystal's structure or ground state is in some doubt; see the notes after the results.", "values": {"mean_charges_e": {"Ca": 1.69, "Se": 2.99, "O": -1.17}, "mean_basin_volumes_Å3": {"Ca": 12.3, "Se": 8.4, "O": 16.8}}, "structure": {"cell": {"a": 7.177, "c": 6.612}, "sites": [["Ca", "3c", 0.5, 0, 0], ["Se", "3d", 0.5, 0, 0.5], ["O", "12k", 0.1434, 0.4423, 0.679]], "relaxed_in": "r²SCAN", "starting_structure": "a guess, made by putting other elements into another crystal's structure, and relaxing or resizing it with learned potentials"}, "ground_state": {"method": "r²SCAN", "program": "our DFT code", "energy_above_hull_meV_per_atom": 21, "magnetic_order": "none"}, "notes_on_the_results": {"notes": ["The basins leave out 11% of the cell, where the density is under 0.001 electrons per bohr³.", "The remaining notes are on the crystal's structure and ground state.", "The crystal lies 21 meV per atom above another structure of this formula, one from the Materials Project in space group Cmce."]}, "run_times": {"this_property": ["Our DFT code, r²SCAN single point with Bader charges (18 atoms, 162 k-points): 35 s on 4 vCPUs (AMD EPYC)."]}}